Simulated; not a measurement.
{"formula": "C8H16I4O4U", "space_group": "P2_1/c", "property": "relaxed structure and formation energy", "method": {"name": "r²SCAN+rVV10", "program": "dft", "known_error": "On molecular and organic crystals with hydrogen in our tests, none with a Hubbard U, it put 14 formation energies 0.1 eV per atom below their measured enthalpies, and made volumes 5% too small, on average. Its competing phases and elements may have used any of our builds. Put on one zero, their energies agreed within 0.13 meV per atom in nine of ten, but about one magnetic run in fifty ended in another state."}, "notes": ["The values with spin–orbit coupling rest on a further run, with no atom moved and the spins started along c. All the others leave it out. With Pa to Cm we haven't tested the coupling's effect on the formation energy against measurement, and it can differ much between functionals and between programs.", "The hull is built from a list of measured and predicted phases of these elements, in the same method. Most of those were relaxed by a learned potential and then loosely by DFT, which in a few left the potential's cell as it was.", "In our tests the cohesive energies of Th to Cm missed by up to 1 eV per atom.", "The formation energy leaves out zero-point energy, which matters with so much hydrogen.", "The cohesive energy is relative to free atoms, and not to free molecules.", "An organic compound can lie far above the hull and still keep, since its bonds change only over high barriers.", "The groups are judged by their atoms' distances, and leave out bonds to metals.", "A label such as H1 counts that element's sites, in the structure's order.", "Our list of phases has no other structure of this formula, so none was compared.", "A partly filled 5f shell has several states in r²SCAN, and a calculation can end in one that is up to 0.1 eV per atom above the lowest, with another gap and another ranking of the magnetic orders.", "The moments on uranium are the spins alone, without the orbital moment, which opposes the spin and is usually as large or larger. The real moments on uranium, and their order, may be quite different, or they may vanish.", "Uranium has no stable isotope, so this crystal is radioactive.", "With spin–orbit coupling a gap in r²SCAN+rVV10 is usually too narrow, so it needn't be nearer the real one than the gap without.", "r²SCAN+rVV10 can choose the wrong magnetic order, or give one to a crystal that really has none."], "caution": "Some of these results are doubtful; see the notes after them.", "structure": {"cell": {"a": 8.335, "b": 8.712, "c": 15.213, "beta": 122.35}, "sites": [["U", "2a", 0, 0, 0], ["H", "4e", 0.1734, 0.0673, 0.6462], ["H", "4e", 0.1635, 0.1806, 0.2843], ["H", "4e", 0.1717, 0.5684, 0.9569], ["H", "4e", 0.1673, 0.679, 0.3147], ["H", "4e", 0.2863, 0.0584, 0.7839], ["H", "4e", 0.2902, 0.5611, 0.8881], ["H", "4e", 0.2927, 0.1747, 0.2207], ["H", "4e", 0.2899, 0.6723, 0.4536], ["C", "4e", 0.1651, 0.1053, 0.7125], ["C", "4e", 0.1696, 0.2219, 0.2185], ["C", "4e", 0.1666, 0.6066, 0.8866], ["C", "4e", 0.1693, 0.7205, 0.383], ["O", "4e", 0.0017, 0.1616, 0.1247], ["O", "4e", 0.0023, 0.5468, 0.7964], ["I", "4e", 0.2971, 0.6962, 0.6691], ["I", "4e", 0.3021, 0.1941, 0.0078]], "relaxed_in": "r²SCAN+rVV10", "before_relaxation": {"source": "a measured one from the Crystallography Open Database", "space_group": "P2_1/c", "cell": {"a": 8.358, "b": 8.738, "c": 15.271, "beta": 122.66}, "sites": [["U", "2a", 0, 0, 0], ["H", "4e", 0.1647, 0.0686, 0.6488], ["H", "4e", 0.1717, 0.191, 0.2771], ["H", "4e", 0.1739, 0.5754, 0.9503], ["H", "4e", 0.174, 0.6881, 0.3262], ["H", "4e", 0.2744, 0.0585, 0.7707], ["H", "4e", 0.2822, 0.5698, 0.8925], ["H", "4e", 0.2839, 0.1861, 0.2212], ["H", "4e", 0.2837, 0.6835, 0.4482], ["C", "4e", 0.1635, 0.1012, 0.7092], ["C", "4e", 0.1698, 0.2238, 0.2158], ["C", "4e", 0.1697, 0.6088, 0.8885], ["C", "4e", 0.1709, 0.7221, 0.3857], ["O", "4e", 0, 0.1622, 0.1213], ["O", "4e", 0.0046, 0.5476, 0.7987], ["I", "4e", 0.2973, 0.6911, 0.6704], ["I", "4e", 0.2994, 0.1911, 0.0068]]}}, "values": {"formation_energy_eV_per_atom": -0.467, "energy_above_hull_meV_per_atom": 189, "cohesive_energy_eV_per_atom": 4.17, "band_gap_eV": 1.08, "gap_is_direct": true, "least_direct_gap_eV": 1.08, "density_g_per_cm3": 3.28, "volume_Å3_per_atom": 14.14, "magnetic_order": "antiferromagnetic", "kind_of_order_is_decided_in_this_method": false, "net_moment_μB_per_formula_unit": 0.0, "formation_energy_with_spin_orbit_eV_per_atom": -0.466, "band_gap_with_spin_orbit_eV": 0.91, "covalent_groups_of_non_metals_per_formula_unit": {"C4H8O2": 2}, "dimensions_of_bonding": 0, "is_polar": false, "nearest_neighbours_Å": {"H–C": 1.09, "C–O": 1.42, "U–O": 2.36, "U–I": 2.98}, "neighbours": {"U": "2 O at 2.36 Å (180° apart) and 4 I at 2.98 Å [UO₂I₄ octahedron]", "H1, H2, H3, H4, H5, H6, H7 and H8": "1 C at 1.09 to 1.10 Å", "C1, C2, C3 and C4": "2 H at 1.09 to 1.10 Å (109 to 111° apart), 1 O at 1.42 to 1.46 Å and 1 C at 1.51 Å (O–C–C 109 to 111°)", "O1": "2 C at 1.46 Å (110° apart) and 1 U at 2.36 Å", "O2": "2 C at 1.42 Å (110° apart)", "I1 and I2": "1 U at 2.98 Å"}, "lowest_mixture_of_other_formulas": [{"formula": "CH4", "space_group": "I-43m", "share_of_atoms": 0.429, "formation_energy_eV_per_atom": -0.258, "structure_is_from": "the Materials Project"}, {"formula": "(H3O)I·2H2O", "space_group": "Cc", "share_of_atoms": 0.222, "formation_energy_eV_per_atom": -0.923, "structure_is_by_analogy": true}, {"formula": "C", "share_of_atoms": 0.157}, {"formula": "UO2I", "space_group": "Cmcm", "share_of_atoms": 0.121, "formation_energy_eV_per_atom": -2.81, "structure_is_by_analogy": true}, {"formula": "I2", "share_of_atoms": 0.071}], "energy_above_that_mixture_meV_per_atom": 189}, "measured": ["Measured at 140 K: a = 8.358 Å, b = 8.738 Å, c = 15.271 Å and β = 122.66° (Monreal et al., Organometallics, 2011; COD 4064422). The relaxed volume is 0.6% smaller. In the measured cell, the relaxed fractional coordinates put every atom but H within 0.06 Å of its measured place, and every H within 0.19 Å. A measured place of H is often rough, above all where it was found with X-rays, which hardly see H and put it too near the atom that it is bonded to."], "notes_on_the_results": {"notes": ["DFT reaches this structure both by itself and after a learned potential has taken the relaxation's first steps. No distortion of lower symmetry was looked for, except any that an order of spins or orbitals brings, so the crystal may be unstable against one.", "The strongest bonds, judged by their lengths, form separate UH₁₆C₈O₄I₄ groups, and the shortest contact between those is H–H at 2.44 Å. Between atoms other than H it is O–O at 3.18 Å.", "The formation energy is relative to α-U, H₂ molecules, graphite, O₂ molecules and solid I₂.", "The magnetic order is undecided, since the lowest states are too close to rank with confidence. The spins lie 8.3 Å or more apart and hardly couple, so they would be paramagnetic at all but the lowest temperatures.", "The band gap is direct, at the zone-boundary point k = (0.5, 0.5, 0). The conduction bands are as low at the zone-boundary point k = (0.5, 0, −0.5), to within 0.01 eV. r²SCAN puts the filled 5f levels of uranium too high and the empty ones too low, so the real gap may be much wider than r²SCAN's. Here k is in the reciprocal axes of the conventional cell.", "Its band edges weren't searched for again with spin–orbit coupling, so its gap with that may be too wide."]}, "run_times": {"relaxation_and_ground_state": ["The learned potential PET-OMat, first guess at the structure, which DFT may not use (66 atoms): 16 s on 4 vCPUs (AMD EPYC).", "r²SCAN+rVV10 single point, 13 runs: from 13 s (66 atoms, 8 k-points, light settings) to 57 s (132 atoms, 9 k-points, spin-polarised, light settings) on 16 vCPUs, summing to 6.8 min.", "r²SCAN+rVV10 relaxation, 5 runs (66 atoms, spin-polarised): from 4.1 min (12 k-points, 2 steps) to 22 min (12 k-points, 21 steps) on 16 vCPUs, summing to 57 min.", "r²SCAN+rVV10 single point with band energies, 3 runs (66 atoms, spin-polarised): from 42 s (8 k-points, bands at 12 k-points) to 4.8 min (54 k-points, bands at 69 k-points) on 16 vCPUs (Intel Xeon), summing to 8.7 min.", "r²SCAN+rVV10+SOC single point with band energies (66 atoms, 8 k-points, bands at 12 k-points): 1.8 min on 16 vCPUs (Intel Xeon).", "Together these used 20 vCPU-hours."]}}